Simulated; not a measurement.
{"material": "Ge/Si₀.₇₅Ge₀.₂₁₈₇₅Sn₀.₀₃₁₂₅ on Ge(001)", "family": "junctions of silicon, germanium and tin", "design": {"substrate": "Ge", "face": "001", "first": "Ge", "second": "Si0.75Ge0.21875Sn0.03125"}, "junction": "Ge/Si₀.₇₅Ge₀.₂₁₈₇₅Sn₀.₀₃₁₂₅ on Ge(001)", "substrate": "Ge", "face": "001", "method": "VASP. Each layer is strained to the substrate's lattice and relaxed in r²SCAN+rVV10. Its band edges are HSE06's, plus the shift that spin–orbit coupling gives the valence edge in r²SCAN. A superlattice of the two, relaxed in r²SCAN, lines them up. An alloy's conduction edge is the centre of its lowest unfolded valley. Its valence edge comes from the centre of its cell's three top levels, split again by the standard three-band formula, with its parents' calculated splitting under this strain and the cell's own strength of spin–orbit coupling.", "check_against_measurements": {"summary": "Against 19 measured junctions on (001), the barrier for holes missed by 0.10 eV on average, which passed narrowly. Most were measured by only one laboratory each, 17 have pure silicon as one side, and only three differ in tin, by up to 10%. The four barriers for electrons all join silicon to alloys with at most 35% germanium, so those in germanium-rich or tin alloys are unchecked, as are junctions of germanium with its tin alloys, the (110) face and the gaps.", "properties": {"barrier for holes": {"bar": "met", "least_change_taken_as_resolved": "0.2 eV"}, "barrier for electrons": {"bar": "missed, with only four measured junctions against the six needed, though those were 0.05 eV off on average", "least_change_taken_as_resolved": "0.2 eV"}}}, "limits": "The atoms are at rest and the interfaces abrupt. Each layer is taken as coherent and uniform, whether or not it could be grown so. This method's gaps are mostly too small, by up to about 0.3 eV in cubic III–V compounds, 0.5 in cubic II–VI ones and 0.9 in ZnO, so it can close a narrow gap that is really open. Against the centre of the top levels in cells of 256 atoms, in r²SCAN without spin–orbit coupling, an alloy's valence edge was mostly within 0.04 eV, but up to 0.12 too low in alloys of very unlike anions, whose highest, partly localised level lay up to 0.18 above it. The small cell also mixes the valleys, so the conduction edge can lie 0.3 eV above the cell's lowest level, and is then uncertain by about 0.1.", "definition": "A barrier is the step in energy that a carrier meets in passing from the first layer into the second, as the mean of the superlattice's two interfaces. For electrons it is the second layer's conduction edge less the first's, and for holes the first layer's valence edge less the second's.", "barriers_eV": {"HSE06": {"electrons": -0.53, "holes": 0.303}, "HSE06 with spin–orbit coupling": {"electrons": -0.53, "holes": 0.389}}, "alignment_as_calculated": "of type II, with electrons in the second layer and holes in the first, whose edges lie 0.19 eV apart (within the method's error of touching)", "first_layer": {"material": "Ge", "cell": "four atoms", "unstrained_a_by_Vegards_law_A": 5.65, "mean_strain_in_plane_percent": 0.0, "strain_along_growth_axis_percent": 0.0, "mean_tensile_stress_in_plane_GPa": -0.0, "mean_bond_lengths_A": {"Ge–Ge": 2.447}, "band_gap_eV": {"HSE06": 0.812, "HSE06 with spin–orbit coupling": 0.716}, "HSE06_valleys_above_conduction_edge_eV": {"L": [-0.0, -0.0, 0.0, 0.0], "Γ": [0.09], "Δ": [0.24, 0.24, 0.24], "X": [0.44, 0.44, 0.44]}, "r2SCAN_splitting_of_top_two_valence_bands_eV": 0.0, "structure_before_relaxing": {"cell_A": [[3.995, 0.0, 0.0], [0.0, 3.995, 0.0], [0.0, 0.0, 5.65]], "symbols": ["Ge", "Ge", "Ge", "Ge"], "positions_A": [[0.0, 0.0, 0.706], [1.998, 0.0, 2.119], [1.998, 1.998, 3.531], [0.0, 1.998, 4.944]]}, "structure_after_relaxing": {"cell_A": [[3.995, 0.0, 0.0], [0.0, 3.995, 0.0], [0.0, 0.0, 5.65]], "symbols": ["Ge", "Ge", "Ge", "Ge"], "positions_A": [[0.0, 0.0, 0.706], [1.998, 0.0, 2.119], [1.998, 1.998, 3.531], [0.0, 1.998, 4.944]]}}, "second_layer": {"material": "Si0.75Ge0.21875Sn0.03125", "cell": "one special quasirandom structure of 32 atoms", "unstrained_a_by_Vegards_law_A": 5.514, "mean_strain_in_plane_percent": 2.47, "strain_along_growth_axis_percent": -2.05, "mean_tensile_stress_in_plane_GPa": 4.1, "mean_bond_lengths_A": {"Ge–Ge": 2.451, "Ge–Sn": 2.581, "Si–Ge": 2.423, "Si–Si": 2.386, "Si–Sn": 2.545}, "band_gap_eV": {"HSE06": 0.585, "HSE06 with spin–orbit coupling": 0.574}, "HSE06_valleys_above_conduction_edge_eV": {"Δ": [0.44, 0.43, 0.0], "X": [0.54, 0.52, 0.15], "L": [0.8, 0.78, 0.78, 0.78], "Γ": [1.99]}, "splitting_of_top_two_valence_bands_from_its_parents_under_this_strain_eV": 0.28, "small_cells_own_highest_level_above_the_valence_edge_eV": -0.016, "structure_before_relaxing": {"cell_A": [[7.99, 0.0, 0.0], [0.0, 7.99, 0.0], [0.0, 0.0, 10.778]], "symbols": ["Si", "Si", "Si", "Si", "Si", "Si", "Ge", "Ge", "Si", "Si", "Si", "Ge", "Si", "Si", "Ge", "Si", "Ge", "Si", "Si", "Si", "Sn", "Ge", "Ge", "Si", "Si", "Si", "Si", "Si", "Si", "Si", "Si", "Si"], "positions_A": [[0.0, 0.0, 0.674], [1.998, 0.0, 2.021], [1.998, 1.998, 3.368], [0.0, 1.998, 4.716], [0.0, 0.0, 6.063], [1.998, 0.0, 7.41], [1.998, 1.998, 8.757], [0.0, 1.998, 10.105], [0.0, 3.995, 0.674], [1.998, 3.995, 2.021], [1.998, 5.993, 3.368], [0.0, 5.993, 4.716], [0.0, 3.995, 6.063], [1.998, 3.995, 7.41], [1.998, 5.993, 8.757], [0.0, 5.993, 10.105], [3.995, 0.0, 0.674], [5.993, 0.0, 2.021], [5.993, 1.998, 3.368], [3.995, 1.998, 4.716], [3.995, 0.0, 6.063], [5.993, 0.0, 7.41], [5.993, 1.998, 8.757], [3.995, 1.998, 10.105], [3.995, 3.995, 0.674], [5.993, 3.995, 2.021], [5.993, 5.993, 3.368], [3.995, 5.993, 4.716], [3.995, 3.995, 6.063], [5.993, 3.995, 7.41], [5.993, 5.993, 8.757], [3.995, 5.993, 10.105]]}, "structure_after_relaxing": {"cell_A": [[7.99, 0.0, 0.0], [0.0, 7.99, 0.0], [0.0, 0.0, 10.802]], "symbols": ["Si", "Si", "Si", "Si", "Si", "Si", "Ge", "Ge", "Si", "Si", "Si", "Ge", "Si", "Si", "Ge", "Si", "Ge", "Si", "Si", "Si", "Sn", "Ge", "Ge", "Si", "Si", "Si", "Si", "Si", "Si", "Si", "Si", "Si"], "positions_A": [[-0.005, -0.03, 0.719], [1.982, -0.005, 2.049], [1.98, 2.024, 3.348], [0.001, 2.008, 4.723], [0.02, 0.023, 6.068], [1.89, 0.001, 7.482], [2.002, 2.021, 8.784], [0.001, 2.02, 10.206], [-0.0, 4.025, 0.718], [1.985, 3.999, 2.002], [2.008, 5.966, 3.331], [0.007, 5.985, 4.717], [-0.002, 3.975, 6.079], [1.997, 3.996, 7.378], [1.972, 5.97, 8.798], [-0.024, 5.968, 10.182], [4.0, -0.001, 0.684], [6.009, -0.001, 2.057], [6.013, 2.021, 3.354], [3.997, 2.118, 4.62], [3.976, -0.006, 6.032], [6.098, -0.028, 7.501], [5.984, 2.044, 8.804], [3.991, 2.026, 10.151], [3.996, 3.996, 0.686], [6.007, 3.996, 2.009], [5.987, 5.97, 3.338], [3.994, 5.873, 4.613], [3.998, 4.003, 6.047], [5.994, 4.02, 7.4], [6.013, 5.946, 8.819], [4.015, 5.964, 10.13]]}}, "superlattice_before_relaxing": {"cell_A": [[7.99, 0.0, 0.0], [0.0, 7.99, 0.0], [0.0, 0.0, 33.153]], "symbols": ["Ge", "Ge", "Ge", "Ge", "Ge", "Ge", "Ge", "Ge", "Ge", "Ge", "Ge", "Ge", "Ge", "Ge", "Ge", "Ge", "Ge", "Ge", "Ge", "Ge", "Ge", "Ge", "Ge", "Ge", "Ge", "Ge", "Ge", "Ge", "Ge", "Ge", "Ge", "Ge", "Ge", "Ge", "Ge", "Ge", "Ge", "Ge", "Ge", "Ge", "Ge", "Ge", "Ge", "Ge", "Ge", "Ge", "Ge", "Ge", "Si", "Si", "Si", "Si", "Si", "Si", "Ge", "Ge", "Si", "Si", "Si", "Ge", "Si", "Si", "Ge", "Si", "Ge", "Si", "Si", "Si", "Sn", "Ge", "Ge", "Si", "Si", "Si", "Si", "Si", "Si", "Si", "Si", "Si", "Si", "Si", "Si", "Si", "Si", "Si", "Si", "Ge", "Ge", "Si", "Si", "Si", "Si", "Si", "Si", "Si"], "positions_A": [[7.99, 7.99, 0.706], [1.998, 7.99, 2.119], [1.998, 1.998, 3.531], [7.99, 1.998, 4.944], [7.99, 7.99, 6.356], [1.998, 7.99, 7.769], [1.998, 1.998, 9.181], [7.99, 1.998, 10.594], [7.99, 7.99, 12.006], [1.998, 7.99, 13.419], [1.998, 1.998, 14.831], [7.99, 1.998, 16.244], [7.99, 3.995, 0.706], [1.998, 3.995, 2.119], [1.998, 5.993, 3.531], [7.99, 5.993, 4.944], [7.99, 3.995, 6.356], [1.998, 3.995, 7.769], [1.998, 5.993, 9.181], [7.99, 5.993, 10.594], [7.99, 3.995, 12.006], [1.998, 3.995, 13.419], [1.998, 5.993, 14.831], [7.99, 5.993, 16.244], [3.995, 7.99, 0.706], [5.993, 7.99, 2.119], [5.993, 1.998, 3.531], [3.995, 1.998, 4.944], [3.995, 7.99, 6.356], [5.993, 7.99, 7.769], [5.993, 1.998, 9.181], [3.995, 1.998, 10.594], [3.995, 7.99, 12.006], [5.993, 7.99, 13.419], [5.993, 1.998, 14.831], [3.995, 1.998, 16.244], [3.995, 3.995, 0.706], [5.993, 3.995, 2.119], [5.993, 5.993, 3.531], [3.995, 5.993, 4.944], [3.995, 3.995, 6.356], [5.993, 3.995, 7.769], [5.993, 5.993, 9.181], [3.995, 5.993, 10.594], [3.995, 3.995, 12.006], [5.993, 3.995, 13.419], [5.993, 5.993, 14.831], [3.995, 5.993, 16.244], [7.985, 7.96, 17.669], [1.982, 7.985, 18.999], [1.98, 2.024, 20.298], [0.001, 2.008, 21.673], [0.02, 0.023, 23.018], [1.89, 0.001, 24.432], [2.002, 2.021, 25.734], [0.001, 2.02, 27.156], [7.99, 4.025, 17.668], [1.985, 3.999, 18.952], [2.008, 5.966, 20.281], [0.007, 5.985, 21.667], [7.988, 3.975, 23.029], [1.997, 3.996, 24.328], [1.972, 5.97, 25.748], [7.966, 5.968, 27.132], [4.0, 7.99, 17.634], [6.009, 7.99, 19.007], [6.013, 2.021, 20.304], [3.997, 2.118, 21.57], [3.976, 7.984, 22.982], [6.098, 7.962, 24.451], [5.984, 2.044, 25.754], [3.991, 2.026, 27.101], [3.996, 3.996, 17.636], [6.007, 3.996, 18.959], [5.987, 5.97, 20.288], [3.994, 5.873, 21.563], [3.998, 4.003, 22.997], [5.994, 4.02, 24.35], [6.013, 5.946, 25.769], [4.015, 5.964, 27.08], [7.985, 7.96, 28.47], [1.982, 7.985, 29.801], [1.98, 2.024, 31.1], [0.001, 2.008, 32.475], [7.99, 4.025, 28.47], [1.985, 3.999, 29.754], [2.008, 5.966, 31.083], [0.007, 5.985, 32.469], [4.0, 7.99, 28.436], [6.009, 7.99, 29.809], [6.013, 2.021, 31.106], [3.997, 2.118, 32.372], [3.996, 3.996, 28.438], [6.007, 3.996, 29.76], [5.987, 5.97, 31.09], [3.994, 5.873, 32.364]]}, "superlattice_after_relaxing": {"cell_A": [[7.99, 0.0, 0.0], [0.0, 7.99, 0.0], [0.0, 0.0, 33.153]], "symbols": ["Ge", "Ge", "Ge", "Ge", "Ge", "Ge", "Ge", "Ge", "Ge", "Ge", "Ge", "Ge", "Ge", "Ge", "Ge", "Ge", "Ge", "Ge", "Ge", "Ge", "Ge", "Ge", "Ge", "Ge", "Ge", "Ge", "Ge", "Ge", "Ge", "Ge", "Ge", "Ge", "Ge", "Ge", "Ge", "Ge", "Ge", "Ge", "Ge", "Ge", "Ge", "Ge", "Ge", "Ge", "Ge", "Ge", "Ge", "Ge", "Si", "Si", "Si", "Si", "Si", "Si", "Ge", "Ge", "Si", "Si", "Si", "Ge", "Si", "Si", "Ge", "Si", "Ge", "Si", "Si", "Si", "Sn", "Ge", "Ge", "Si", "Si", "Si", "Si", "Si", "Si", "Si", "Si", "Si", "Si", "Si", "Si", "Si", "Si", "Si", "Si", "Ge", "Ge", "Si", "Si", "Si", "Si", "Si", "Si", "Si"], "positions_A": [[7.989, 8.02, 0.668], [1.999, 7.997, 2.083], [2.004, 1.998, 3.508], [7.99, 1.998, 4.919], [7.99, 7.989, 6.337], [1.997, 7.989, 7.758], [1.998, 1.998, 9.176], [7.992, 1.996, 10.596], [7.992, 7.989, 12.019], [2.004, 7.989, 13.435], [1.996, 1.996, 14.851], [7.992, 1.984, 16.278], [7.99, 3.964, 0.674], [2.003, 3.988, 2.082], [1.997, 5.992, 3.493], [7.989, 5.992, 4.914], [7.99, 3.996, 6.337], [1.997, 3.997, 7.758], [1.998, 5.993, 9.178], [7.992, 5.995, 10.596], [7.992, 3.996, 12.01], [1.992, 3.997, 13.436], [1.998, 5.995, 14.857], [7.993, 6.006, 16.283], [3.994, 7.995, 0.655], [5.989, 7.998, 2.083], [5.986, 1.998, 3.508], [3.995, 1.997, 4.931], [3.995, 7.987, 6.341], [5.993, 7.989, 7.758], [5.994, 1.998, 9.177], [3.996, 2.0, 10.597], [3.996, 7.99, 12.011], [5.99, 7.989, 13.433], [5.998, 1.995, 14.849], [3.998, 2.024, 16.262], [3.993, 3.99, 0.644], [5.985, 3.987, 2.08], [5.992, 5.992, 3.492], [3.995, 5.993, 4.914], [3.995, 3.999, 6.341], [5.994, 3.997, 7.758], [5.994, 5.993, 9.178], [3.996, 5.99, 10.597], [3.997, 3.996, 12.023], [6.002, 3.997, 13.436], [5.996, 5.995, 14.856], [3.997, 5.968, 16.277], [7.993, 7.993, 17.676], [1.977, 7.998, 19.017], [1.976, 2.031, 20.312], [0.001, 2.011, 21.685], [0.02, 0.022, 23.025], [1.888, -0.001, 24.441], [1.998, 2.026, 25.74], [0.001, 2.032, 27.177], [7.991, 3.992, 17.611], [1.971, 3.987, 18.938], [1.998, 5.96, 20.271], [0.008, 5.983, 21.672], [7.988, 3.976, 23.036], [1.997, 3.998, 24.33], [1.968, 5.965, 25.757], [7.965, 5.956, 27.151], [3.997, 7.999, 17.67], [6.018, 7.997, 19.015], [6.02, 2.026, 20.31], [4.0, 2.122, 21.575], [3.976, 7.979, 22.983], [6.1, 7.96, 24.461], [5.986, 2.05, 25.762], [3.988, 2.029, 27.103], [3.999, 3.988, 17.658], [6.024, 3.99, 18.944], [5.998, 5.966, 20.28], [3.995, 5.868, 21.549], [3.999, 4.007, 22.998], [5.994, 4.023, 24.353], [6.016, 5.94, 25.779], [4.014, 5.96, 27.081], [7.983, 7.958, 28.467], [1.981, 7.982, 29.788], [1.997, 1.994, 31.107], [0.0, 2.001, 32.429], [7.989, 4.028, 28.528], [2.015, 4.003, 29.798], [2.029, 5.995, 31.108], [-0.002, 5.989, 32.435], [3.999, 7.988, 28.427], [6.006, 7.988, 29.798], [5.99, 1.996, 31.116], [3.992, 1.991, 32.428], [3.992, 3.997, 28.441], [5.972, 3.997, 29.797], [5.958, 5.993, 31.107], [3.994, 5.999, 32.445]]}, "run_times": ["r²SCAN+rVV10 relaxation of a strained layer in VASP, 2 runs (4 to 32 atoms): 76 to 1,352 s each on 16 vCPUs (AMD EPYC, Intel Xeon).", "r²SCAN and HSE06 levels of a strained layer in VASP, 2 runs (4 to 32 atoms): 237 to 812 s each on 16 vCPUs (AMD EPYC, Intel Xeon).", "r²SCAN levels of a strained layer, without and with spin–orbit coupling, in VASP, 2 runs (4 to 32 atoms): 44 to 577 s each on 16 vCPUs (AMD EPYC).", "r²SCAN relaxation of the superlattice in VASP (96 atoms): 1,882 s on 60 vCPUs (Intel Xeon)."]}